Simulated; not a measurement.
{"formula": "CrPd5Te", "space_group": "P4/mmm", "property": "magnetic moments under pressure", "method": {"name": "r²SCAN, from cells of slightly less and more volume with the shape and atoms relaxed, at 0 K", "program": "dft", "known_error": "In our tests of r²SCAN on three strongly magnetic metals, the net moment's fall with pressure was within 12% of the measured one in two of them, but three times too small in YFe₂, and in 29 crystals whose d ln m/d ln V was 1 or more, another meta-GGA found no magnetic order in half, and typically differed by a factor of two in the rest."}, "notes": ["The values leave out spin–orbit coupling.", "The remaining notes are on the crystal's structure and ground state.", "r²SCAN can give a metal moments that are too large, or that the real one lacks, and can choose the wrong order."], "structure": {"cell": {"a": 3.981, "c": 7.446}, "sites": [["Cr", "1a", 0, 0, 0], ["Pd", "1c", 0.5, 0.5, 0], ["Pd", "4i", 0, 0.5, 0.2591], ["Te", "1d", 0.5, 0.5, 0.5]], "relaxed_in": "r²SCAN", "starting_structure": "a calculated one from the Alexandria database"}, "values": {"log_moment_slope_with_log_volume": 0.33, "hydrostatic_bulk_modulus_GPa": 142}, "ground_state": {"method": "r²SCAN", "program": "dft", "energy_above_hull_meV_per_atom": 18, "magnetic_order": "antiferromagnetic"}, "notes_on_the_results": {"notes": ["With 2% less and more volume (steps of 0.02 in ln V), and the shape and atoms relaxed, in the same magnetic order, the pressure changes by +2.99 and −2.68 GPa, which is a bulk modulus of 142 GPa. Each 1% of volume changes a by 0.37% and c by 0.27%.", "The integral of the spin density's size, which is 0.60 μB per atom, changes by −0.66% when squeezed and by +0.65% when stretched, so d ln m/d ln V is 0.33."]}, "run_times": {"this_property": ["r²SCAN relaxation in a fixed cell, 7 runs (14 atoms, 392 k-points, spin-polarised): from 20 s (1 step) to 35 s (3 steps) on 16 vCPUs (AMD EPYC), summing to 3.1 min."]}}